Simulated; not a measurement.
{"formula": "TbScGe2O7", "space_group": "C2", "property": "refractive index and optical absorption", "method": {"name": "r²SCAN by independent particles, moved to HSE06's gap, without excitons, local fields, phonons or spin–orbit coupling", "program": "our DFT code", "known_error": "We have no test with 4f electrons held in the core, and in our tests on 54 other crystals with direct gaps over 1.2 eV, it missed the refractive index measured below the gap by 3% on average."}, "notes": ["The 4f electrons of Tb are held in the core, so every transition from or to them is missing, and the real crystal can absorb light below these onsets.", "The remaining notes are on the crystal's structure and ground state.", "Tb is calculated as trivalent, with its 4f electrons held in the core, so their moment and levels are left out. Its PAW file is pslibrary's, regenerated with an added f projector that was set by agreement with VASP.", "Tb's filled 4f level can really lie above the anions' bands, and narrow the gap greatly.", "The gap in r²SCAN is usually too narrow, unless a real 4f level lies inside it."], "values": {"refractive_index_at_long_wavelengths": 1.81, "electronic_permittivity": 3.27, "refractive_index_at_589_nm": 1.83, "refractive_index_at_589_nm_by_polarisation": {"at 8° from c": 1.81, "along b": 1.84, "nearly perpendicular to the bc plane": 1.85}, "birefringence_at_long_wavelengths": 0.044, "birefringence_at_589_nm": 0.046, "abbe_number": 49, "onset_of_direct_absorption_at_1_per_μm_eV": 5.94, "onset_above_band_gap_eV": 0.07, "onset_of_direct_absorption_at_10_per_μm_eV": 6.76, "direct_absorption_at_589_nm_per_μm": 0, "efficiency_of_an_ideal_solar_cell_0.5_μm_thick_by_direct_absorption_percent": 0.0}, "structure": {"cell": {"a": 6.846, "b": 8.821, "c": 4.879, "beta": 101.25}, "sites": [["Tb", "2a", 0, 0, 0], ["Sc", "2a", 0, 0.607, 0], ["Ge", "4c", 0.2279, 0.2902, 0.415], ["O", "2b", 0, 0.2299, 0.5], ["O", "4c", 0.1033, 0.7979, 0.2687], ["O", "4c", 0.2132, 0.4565, 0.2181], ["O", "4c", 0.2361, 0.6344, 0.792]], "relaxed_in": "r²SCAN", "starting_structure": "a calculated one from the Alexandria database"}, "ground_state": {"method": "r²SCAN", "program": "our DFT code", "energy_above_hull_meV_per_atom": 5, "magnetic_order_without_4f_moments": "none"}, "notes_on_the_results": {"notes": ["Every transition is moved up by 1.13 eV, which makes the least direct gap 5.87 eV, as in HSE06. That is also its band gap.", "The transition across r²SCAN's least direct gap, at Γ, is allowed: its Kane energy 2|p|²/m is 1.75 eV, as a mean over polarisations.", "Some polarisation reaches 1 per μm at 5.88 eV, and at 6.40 eV all of them do, a spread of 0.52 eV. The first polarisation lies at 39° from c and the last along b, 90° apart.", "Up to 13 eV, the mean ε₂, smoothed by 0.1 eV, has peaks of 3.8 at 7.8 eV, 4.3 at 9.0 eV and 4.1 at 10.8 eV.", "The onsets share the error of HSE06's gap. In our tests on crystals other than halides to which it gave 4 to 6 eV, HSE06 missed 14 measured band gaps by 0.4 eV on average, nearly always too narrow, and 28 edges of absorption by as much, either way."]}, "run_times": {"this_property": ["Our DFT code, HSE06 single point with band energies (11 atoms, 36 k-points, bands at 4 k-points): 32 s on 16 vCPUs (Intel Xeon).", "Our DFT code, r²SCAN single point with independent-particle optics (11 atoms, 120 k-points, 60-point k-mesh for the optics, 89 bands, k·p interpolation between the k-points): 72 s on 4 vCPUs (Intel Xeon).", "Our DFT code, r²SCAN single point with independent-particle optics (11 atoms, 120 k-points, 1 k-point for the optics, 31 empty bands): 20 s on 4 vCPUs (Intel Xeon).", "Together these used 15 vCPU-minutes."]}}